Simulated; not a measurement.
{"formula": "GdY15O24", "space_group": "C2", "property": "band gap and magnetic moments under pressure", "method": {"name": "r²SCAN, from cells of slightly less and more volume with the shape and atoms relaxed, at 0 K", "program": "dft", "known_error": "In our tests of r²SCAN on nine mostly stiff crystals without moments, the gap's dE/d ln V was on average 1.0 eV from the measured one and its dE/dP 7 meV per GPa, though a soft crystal's error per GPa can be many times that, and those tests say nothing of a magnet's slopes."}, "notes": ["The remaining notes are on the crystal's structure and ground state.", "The gap in r²SCAN is typically 20 to 30% too narrow, by our tests.", "r²SCAN can choose the wrong magnetic order, or give one to a crystal that really has none."], "caution": "The crystal's structure or ground state is in some doubt; see the notes after the results.", "values": {"gap_slope_with_pressure_meV_per_GPa": 19.7, "gap_slope_with_log_volume_eV": -2.92, "least_direct_gap_slope_with_log_volume_eV": -3.31, "log_moment_slope_with_log_volume": 0.01, "hydrostatic_bulk_modulus_GPa": 149}, "structure": {"cell": {"a": 15.011, "b": 10.625, "c": 10.62, "beta": 134.96}, "sites": [["Gd", "2a", 0, -0.0004, 0], ["Y", "2a", 0, 0.5005, 0], ["Y", "2b", 0, 0.4352, 0.5], ["Y", "2b", 0, 0.9353, 0.5], ["Y", "4c", 0.0329, 0.2183, 0.7827], ["Y", "4c", 0.0325, 0.7172, 0.283], ["Y", "4c", 0.2494, 0.2171, 0.7489], ["Y", "4c", 0.2494, 0.4675, 0.5315], ["Y", "4c", 0.2498, 0.4679, 0.0327], ["Y", "4c", 0.2496, 0.7183, 0.7494], ["O", "4c", 0.1091, 0.0878, 0.7074], ["O", "4c", 0.1093, 0.3479, 0.0111], ["O", "4c", 0.1092, 0.5879, 0.5111], ["O", "4c", 0.1108, 0.8459, 0.2106], ["O", "4c", 0.1194, 0.3164, 0.4789], ["O", "4c", 0.1202, 0.6197, 0.9797], ["O", "4c", 0.12, 0.8165, 0.7607], ["O", "4c", 0.1213, 0.1201, 0.264], ["O", "4c", 0.1521, 0.3586, 0.7819], ["O", "4c", 0.1514, 0.5764, 0.2813], ["O", "4c", 0.1515, 0.8585, 0.5218], ["O", "4c", 0.1532, 0.0789, 0.0223]], "relaxed_in": "r²SCAN", "starting_structure": "a guess, made by putting other elements into another crystal's structure, and relaxing or resizing it with learned potentials"}, "ground_state": {"method": "r²SCAN", "program": "dft", "energy_above_hull_meV_per_atom": 0, "band_gap_eV": 4.51, "magnetic_order": "ferromagnetic", "kind_of_order_is_decided_in_this_method": false}, "notes_on_the_results": {"notes": ["With 2% less and more volume (steps of 0.02 in ln V), and the shape and atoms relaxed, in the same magnetic order, the pressure changes by +3.10 and −2.85 GPa, which is a bulk modulus of 149 GPa. Each 1% of volume changes a by 0.34%, b by 0.32% and c by 0.34%, and the angles too.", "The r²SCAN gap changes by +57 meV when squeezed and by −60 meV when stretched, so dE/d ln V is −2.92 eV and dE/dP is 19.7 meV per GPa.", "The least direct gap changes by +65 meV when squeezed and by −68 meV when stretched, so its dE/d ln V is −3.31 eV and its dE/dP is 22.3 meV per GPa.", "The integral of the spin density's size, which is 0.18 μB per atom, changes by −0.03% when squeezed and by +0.03% when stretched, so d ln m/d ln V is 0.01. The net moment doesn't change.", "The remaining notes are on the crystal's structure and ground state.", "The magnetic order is undecided, since the lowest states are too close to rank with confidence. The spins lie 9.2 Å or more apart and hardly couple, so they would be paramagnetic at all but the lowest temperatures."]}, "run_times": {"this_property": ["r²SCAN relaxation in a fixed cell, 7 runs (40 atoms, 4×4×4 k-mesh, spin-polarised): from 82 s (1 step) to 3.3 min (4 steps) on 16 vCPUs (AMD EPYC), summing to 19 min.", "r²SCAN single point with band energies, 3 runs (40 atoms, 4×4×4 k-mesh, bands at 15 k-points, spin-polarised): 75 to 90 s each on 16 vCPUs (AMD EPYC), summing to 4.0 min.", "Together these used 6.1 vCPU-hours."]}}